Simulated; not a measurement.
{"formula": "CeNiGa", "space_group": "P-62m", "property": "optical response and colour of a metal", "method": {"name": "r²SCAN", "program": "dft", "known_error": "In our tests on 21 metals, its reflectance near 633 nm missed the measured one by 4 percentage points in the median, but by 19 to 28 in copper, TiN and AuAl₂, and in an earlier test by 38 in VN."}, "notes": ["The spectrum is that of independent particles, without local fields or spin–orbit coupling. The free electrons' damping isn't calculated, but taken as 0.1 eV. The transitions between bands are smeared by 0.1 eV, and their lifetimes, which would smooth peaks and dips, are left out.", "A reflectance is a flat surface's at normal incidence, and the colour is that of its mirror reflection in daylight. They and ε are means over polarisations. The film is free-standing and has that mean ε, and the sunlight is AM1.5G. The sphere is far smaller than the wavelength, and a value for a range is a mean over photon energy. The dip is the lowest clear local minimum from 390 to 750 nm, and its place is only rough.", "Correlation, which makes the electrons of a narrow f band heavier, is left out, so the real plasma energies are probably lower. r²SCAN misplaces the f levels of Ce, so the transitions from or to them are unreliable.", "The lowest plasmon is taken as the first energy at which ε₁ rises through zero with an ε₂ under 2, or under 5 if that zero is sharp. The strongest peak of energy loss can lie far higher. Over 8 eV ε₁ often grazes zero, so the plasmon can be many eV wide, and another zero could have counted. Its energy hasn't been tested against measurement.", "The remaining notes are on the crystal's structure and ground state.", "r²SCAN leaves the 4f electron of trivalent Ce at the Fermi level, which can make an insulator a metal. A partly filled 4f shell has several states in r²SCAN, and a calculation can end in one that is up to 0.1 eV per atom above the lowest."], "structure": {"cell": {"a": 6.858, "c": 3.964}, "sites": [["Ce", "3f", 0.4223, 0, 0], ["Ni", "1a", 0, 0, 0], ["Ni", "2d", "1/3", "2/3", 0.5], ["Ga", "3g", 0.7653, 0, 0.5]], "relaxed_in": "r²SCAN", "starting_structure": "a calculated one from the Materials Project"}, "values": {"unscreened_plasma_energy_of_free_electrons_eV": 2.05, "least_unscreened_plasma_energy_over_polarisations_eV": 1.58, "polarisation_of_plasmon_and_onset": "along c", "lowest_plasmon_eV": 14.37, "interband_onset_eV": null, "reflectance_percent": {"450 nm": 53, "550 nm": 50, "633 nm": 53, "650 nm": 55}, "permittivity_at_633_nm": {"ε1": 1.2, "ε2": 20}, "dip_in_reflectance": {"wavelength_nm": 570, "reflectance_percent": 48}, "interband_ε2": {"0.5 eV": 54, "0.75 eV": 47, "1 eV": 41, "1.25 eV": 39, "1.5 eV": 34, "2 eV": 19, "3 eV": 21, "5 eV": 9.6}, "colour_CIELAB": {"L*": 77, "a*": 0, "b*": -2, "C*": 2}, "sunlight_absorbed_by_an_opaque_piece_percent": 43, "daylight_through_a_10_nm_film_percent": 21, "width_of_hyperbolic_range_eV": 0.0, "absorption_of_a_small_sphere_in_water_um2_per_um3": {"400 to 700 nm": 12, "700 to 1350 nm": 4.0}, "mean_interband_ε2_from_800_to_2500_nm": 43}, "ground_state": {"method": "r²SCAN", "program": "dft", "energy_above_hull_meV_per_atom": 0, "magnetic_order": "none"}, "notes_on_the_results": {"notes": ["The free electrons' plasma energy is 2.05 eV (1.6 across c and 2.8 along c). The plasmon is given for light polarised along c, where the crystal conducts best. That polarisation's ε₁ first rises through zero at 0.36 eV, but with an ε₂ of 55 that is too damped to count as a plasmon. The lowest zero that is sharp, or has little loss, is the plasmon at 14.37 eV.", "For light polarised along c, the ε₂ of the transitions between bands is already over 1 at 0.3 eV, the lowest energy that is looked at, so no onset is given. A clear window, in which it stays under 1 just above the plasmon, is looked for only where the plasmon lies under 5 eV.", "At 633 nm, by axis, ε is 3.1 + 21i across c and −2.6 + 18i along c. Depending on the polarisation, it reflects 53% across c and 55% along c, a contrast of 2 points.", "Between 0.5 and 5 eV, a small sphere of it in water absorbs with its most prominent peak at 2.08 eV, where its cross-section for each volume is 11 μm² per μm³ and ε is 0.89 + 15i for the polarisation that absorbs most. By 5 eV that cross-section has risen further, to 56. The sphere's plasmon needs ε₁ near −3.5 and a small ε₂.", "From 1.51 eV to 2.05 eV, ε₁ is negative for one polarisation and positive for another, and that is the widest of several such stretches. But to count as hyperbolic it has to be larger in size than ε₂ in both, and no such range is 0.05 eV wide. Within that stretch it comes nearest at 1.96 eV, where ε is 3.1 + 21i across c and −2.6 + 18i along c."]}, "run_times": {"this_property": ["r²SCAN single point with independent-particle optics (9 atoms, 539 k-points, 99 empty bands): 26 min on 16 vCPUs (AMD EPYC)."]}}